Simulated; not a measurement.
{"property": "binding of a point defect to a dislocation", "host": "Si", "host_structure": "diamond-cubic", "dislocation": "Frank partial of vacancy type", "burgers_vector": "1/3⟨111⟩, 3.14 Å long", "line": "⟨110⟩", "fault_plane": "{111}", "form": "5/7 ring, with every atom fourfold (rings as seen along the line), which in r²SCAN lies 0.07 eV/Å above the lowest form found", "defect": "interstitial K", "series": ["Interstitials at the Frank partial of vacancy type in Si, by defect", "Interstitial K at the dislocations of Si, by dislocation", "Interstitial K at the Frank partial of vacancy type in diamond-cubic elements, by host"], "definition": "The defect's energy in the perfect crystal less that at its best place found at the core, each over the same cell without it, so that a positive value means attraction. The defect is defined by the atoms added and removed, and may take any shape. The main value has the Fermi level at the middle of each method's own gap, and on each side the charge that HSE06 makes stable there, among those found. The cores' own bands keep their filling.", "cell": "A periodic cell of 616 atoms, 15.4 Å long along the line, has two straight dislocations of opposite sign, joined by a ribbon of intrinsic stacking fault. Each lies 16 Å from the nearest other, and the cell was strained to cancel its mean stress, except along the line. One dislocation takes the defect.", "method": "Plane-wave PAW DFT in our DFT code, at 0 K, with no vibrations or spin–orbit coupling. Every run has a cutoff of 330 eV (the middle of its fade, and below the program's default for many elements) and Gaussian smearing of 0.01 eV. r²SCAN relaxed the structures, at its own lattice. The values in HSE06 and a dielectric-dependent r²SCAN hybrid (8.5% exact exchange, which is 1/ε∞ in r²SCAN) are single points on those. Each supercell's energy follows our DFT code's search for lower electronic states, magnetic ones included. The reference is a perfect supercell of 576 atoms with the same length along the line. Forces are under 0.02 eV/Å, at the k-point (¼, ¼, ¼). Charged cells have Kumagai and Oba's correction, with r²SCAN's static permittivity (a mean of 11.7), and the two cells are aligned by the potential at the atoms farthest from the cores. A charge counts only where our own test finds its carriers bound to the defect, and not spread through the cell or along a core. A carrier that only a hybrid's own relaxation would trap is missed.", "search": "At the core the learned potential PET-MAD made 96 relaxations, from unlike hollows and other places and from random leaps. At each charge of the main search another learned potential relaxed 76 starts. In 96 more in all, the interstitial had changed places with a near atom. DFT relaxed 11 structures: the lowest of those, and at other charges its own lowest. The perfect crystal was searched likewise, with 13 in DFT.", "known_errors": "This kind of calculation missed its small check against measurements. In Si, r²SCAN binds neutral O 44% and neutral B 90% more strongly than measured, and neutral Au 53% more weakly, though measurements average over sites. A weaker check of sites, mostly against images of nitride alloys, passed with 9 of 10: in eight cases in GaN, AlN and diamond (four from one experiment) r²SCAN puts the solute on the observed side of the core, as its size alone would, and in GaN it picks the dislocation that gathers more Al, but not the one that gathers more Mg. Binding energies in other hosts, and the charge levels, are unchecked. In 15 repeats, a cell with 1.8 times the atoms changed r²SCAN's binding by 0.025 eV (3%) on average, and by up to 0.08 eV (20%) for a charged dopant in GaAs. In 5, a longer line changed it by 0.016 eV (1%) on average. In 29 random cases, two searches from different seeds, one twice as wide and neither with exchanges of atoms, gave main values within 0.05 eV in 25. For a vacancy and an interstitial in SiC they differed by 0.6 and 0.7 eV (19 and 66%). In 6 cases the energy at some charge differed by over 0.1 eV, so the other charges and the levels are less sure. On 67 bindings in 14 semiconductors, r²SCAN in VASP differed by 0.024 eV (2%) on average, and at most by 0.18 eV (43%), for Cu in InP. That leaves out five in which VASP ended in another spin state, and those in which it gave no value. In 58 tests of r²SCAN, PBEsol and RPBE on small cells, these settings gave forces within 0.5% of those at 600 eV with the default cores.", "charge": {"at_the_core": 1, "in_the_perfect_crystal": 1}, "binding_energy_eV": {"r²SCAN": 4.31, "HSE06": 4.19, "dielectric-dependent r²SCAN hybrid": 4.34}, "agreement": "All find attraction. They span 0.15 eV, or 4% of their mean size.", "by_charge": {"+3": {"r²SCAN at the core": "not calculated", "r²SCAN in the perfect crystal": "leaves holes in a band"}, "+2": {"r²SCAN at the core": "not calculated", "r²SCAN in the perfect crystal": "7 Si at 2.70–3.36 Å, 1.0 μB, and metastable, as freeing carriers to a band gains 0.78 eV"}, "+1": {"r²SCAN at the core": "16 Si at 3.03–3.77 Å, 0.0 μB", "r²SCAN in the perfect crystal": "10 Si at 2.59–2.85 Å, 0.0 μB", "binding_eV": {"r²SCAN": 4.31, "HSE06": 4.19}}, "0": {"r²SCAN at the core": "15 Si at 3.02–3.72 Å, 1.0 μB, but not stable while the clean core is neutral, so the core itself may hold these carriers", "r²SCAN in the perfect crystal": "8 Si at 2.70–3.19 Å, 1.0 μB"}, "−1": {"r²SCAN at the core": "13 Si at 2.96–3.69 Å, 0.0 μB, but not stable while the clean core is neutral, so the core itself may hold these carriers", "r²SCAN in the perfect crystal": "8 Si at 2.78–3.14 Å, 0.0 μB"}, "−3": {"r²SCAN at the core": "not calculated", "r²SCAN in the perfect crystal": "leaves electrons in a band"}}, "charge_levels": {"about": "Transitions between the charges that count, in eV above the perfect crystal's valence edge, so with no shallow, hydrogen-like ones. HSE06 has only the charges that r²SCAN makes stable in or near its gap, at the core or in the crystal. The core's are given only within the window in which the clean core stays neutral, as judged by the clean array's bands and by opening a bond to trap two carriers.", "r²SCAN": {"crystal's_gap": 0.77, "in_the_perfect_crystal": {"+1/−1": 0.56}, "window": [0.15, 0.54], "at_the_core": "none found", "binding_eV_with_the_Fermi_level_at_the_window's_ends": [4.31, 4.31]}, "HSE06": {"crystal's_gap": 1.15, "in_the_perfect_crystal": {"+1/−1": 0.87}, "window": [0.17, 0.92], "at_the_core": "none found", "binding_eV_with_the_Fermi_level_at_the_window's_ends": [4.19, 4.1]}}, "by_place": {"about": "r²SCAN's binding at each unlike place that it relaxed, with the charge +1 there and in the perfect crystal.", "columns": ["x from the core's middle (Å)", "y", "the clean site's volume (% over the crystal's)", "nearest atoms", "binding (eV)"], "rows": [[0.6, -2.1, 1.0, "16 Si at 3.03–3.77 Å", 4.31], [0.9, -2.0, 2.1, "15 Si at 3.02–3.72 Å", 4.07], [0.7, -1.9, 2.1, "12 Si at 2.93–3.63 Å", 2.86], [2.5, 1.3, 5.3, "10 Si at 2.86–3.50 Å", 2.14]]}, "structures_in_r²SCAN": {"about": "Of the main states. Atoms are given in Å from the guest, with z along the line, and at the core y normal to {111}. The crystal's nearest neighbours are 2.36 Å apart. An interstitial's clean site is the six nearest atoms of the clean cell. A Löwdin charge depends on its basis, and suits only a comparison of the two places.", "clean_core": {"period_ang": 3.85, "in_7.70_ang_of_line": {"rings_of_3_4_5_or_7_atoms": {"5": 4, "7": 6}, "atoms_without_their_four_usual_neighbours": {}}, "shortest_and_longest_bonds_ang": {"Si–Si": [2.26, 2.56]}, "least_and_greatest_bond_angle_deg": [85, 134]}, "at_the_core": {"ang_from_the_core's_middle": 2.2, "side": "away from the extra half-plane (stretched)", "clean_site's_Voronoi_volume_percent_over_the_crystal's": 1.0, "electron's_potential_energy_at_the_clean_site_over_the_far_atoms'_eV": -0.05, "nearest_atoms": "16 Si at 3.03–3.77 Å", "host_atoms_that_moved_over_0.3_bonds": 4, "Lowdin_charge_e": 0.82, "moment_added_to_the_cell_muB": 0.0, "charge_correction_eV": 0.07, "atoms": ["K 0.00 0.00 0.00", "Si -0.92 1.98 2.09", "Si 1.26 -2.65 -0.84", "Si 2.48 1.32 -1.32", "Si -2.55 0.22 1.81", "Si -1.12 -2.91 -0.37", "Si -1.00 2.25 -2.05", "Si 2.15 -0.96 -2.21", "Si -2.45 0.29 -2.13", "Si 1.18 1.13 2.88", "Si 2.41 2.17 1.08", "Si -2.23 -2.10 1.61", "Si 2.21 -2.35 1.38", "Si -1.43 3.21 0.05", "Si 1.01 -1.40 3.25", "Si -3.68 0.69 -0.17", "Si -2.26 -2.05 -2.22", "Si 1.20 2.55 -2.74"]}, "in_the_perfect_crystal": {"nearest_atoms": "10 Si at 2.59–2.85 Å", "host_atoms_that_moved_over_0.3_bonds": 0, "Lowdin_charge_e": 0.85, "moment_added_to_the_cell_muB": 0.0, "charge_correction_eV": 0.07, "atoms": ["K 0.00 0.00 0.00", "Si 1.23 -0.87 2.11", "Si 1.23 -0.87 -2.11", "Si -2.44 -0.87 0.00", "Si 0.00 2.59 0.00", "Si -2.32 1.64 0.00", "Si 1.17 1.64 -2.00", "Si 1.17 1.64 2.00", "Si -1.16 -1.65 -2.00", "Si -1.16 -1.65 2.00", "Si 2.32 -1.64 0.00"]}}, "run_times": ["r²SCAN relaxation of the host alone in the dipole's cell, with a search for lower electronic states, in our DFT code (616 atoms): 462 s on 32 vCPUs (AMD EPYC).", "a search of a defect's sites and shapes, with the learned potential PET-MAD, 2 runs (576 to 616 atoms): 290 to 530 s each on 16 vCPUs (AMD EPYC, Intel Xeon).", "r²SCAN relaxation of the defect in the dipole's cell, with a search for lower electronic states, in our DFT code, 11 runs (617 atoms): 32 to 137 s each on one H100.", "relaxations with a learned potential, and not DFT, 14 runs (577 to 617 atoms): 8 to 25 s each on one shared H100.", "r²SCAN relaxation of the host after the guest has left, in the dipole's cell, with a search for lower electronic states, in our DFT code, 6 runs (616 atoms): 28 to 42 s each on one H100.", "HSE06 single point of the defect in the dipole's cell, with a search for lower electronic states, in our DFT code, 2 runs (617 atoms): 52 to 74 s each on one H100.", "HSE06 single point of the host alone in the dipole's cell, with a search for lower electronic states, in our DFT code (616 atoms): 51 s on one H200.", "r²SCAN relaxation of carriers that the clean core traps, in the dipole's cell, with a search for lower electronic states, in our DFT code, 2 runs (616 atoms): 401 to 707 s each on 32 vCPUs (AMD EPYC).", "dielectric-dependent r²SCAN hybrid single point of the defect in the dipole's cell, with a search for lower electronic states, in our DFT code (617 atoms): 69 s on one H100.", "dielectric-dependent r²SCAN hybrid single point of the host alone in the dipole's cell, with a search for lower electronic states, in our DFT code (616 atoms): 67 s on one H200.", "r²SCAN relaxation of the host alone in the perfect supercell, with a search for lower electronic states, in our DFT code (576 atoms): 321 s on 32 vCPUs (AMD EPYC).", "r²SCAN relaxation of the defect in the perfect supercell, with a search for lower electronic states, in our DFT code, 13 runs (577 atoms): 25 to 126 s each on one H100.", "HSE06 single point of the defect in the perfect supercell, with a search for lower electronic states, in our DFT code, 2 runs (577 atoms): 47 to 53 s each on one H100.", "HSE06 single point of the host alone in the perfect supercell, with a search for lower electronic states, in our DFT code (576 atoms): 47 s on one H100.", "dielectric-dependent r²SCAN hybrid single point of the defect in the perfect supercell, with a search for lower electronic states, in our DFT code (577 atoms): 60 s on one H100.", "dielectric-dependent r²SCAN hybrid single point of the host alone in the perfect supercell, with a search for lower electronic states, in our DFT code (576 atoms): 56 s on one H200."]}